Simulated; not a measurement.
{"property": "energy of a planar fault", "host": "RuAl", "host_structure": "B2", "fault": "antiphase boundary on (1 1 0), with a shift of 1/2[1 -1 1]", "condition": "−3% of normal strain", "series": ["The antiphase boundary on (1 1 0), with a shift of 1/2[1 -1 1] in B2 RuAl, by normal strain"], "definition": "The energy is the excess over the perfect crystal, for each unit of the fault's area. As it relaxed, its two sides moved 0.6 Å sideways from the ideal structure's. The strain lies along the normal, with the plane's lattice held, and the crystal free to shear. Every functional's energy is at r²SCAN's constant normal stress, and counts the work done against that, which is most of the strain's effect, so their agreement on it says little.", "method": "r²SCAN, with plane waves and PAW, in a periodic cell of 22 atoms with no vacuum, and one fault in its 23 Å. Its structure was searched for in the unstrained neutral crystal. The learned potential PET-MAD relaxed 4 shaken starts, and 4 in cells doubled in the plane. r²SCAN relaxed the ideal structure, the potential's lowest and a shake of the best, with the atoms and the cell's third vector free. No atom was added or removed. The best was then shaken and relaxed again with the normal strain, so a quite different form that this favours would be missed. The plane waves faded out smoothly about a cutoff of 450 eV, with Gaussian smearing of 0.2 eV, and energies are taken to zero width. It was relaxed on 14×10×2 (generalised) k-points, and its energy is on 27×19×4 (generalised). The DFT code's search for lower electronic states ran on each final structure, and included magnetic ones. PBEsol, RPBE and LDA repeated it as single points on r²SCAN's structures, at 360, 360 and 360 eV. The structures were scaled by 0.998 for PBEsol, 1.013 for RPBE and 0.990 for LDA, which brings the pure host to that functional's own volume. There is no spin–orbit coupling, and no vibration or temperature. Neighbours are listed out to 3.15 Å, or to 1.22 times the nearest one's distance if that is more.", "known_errors": "This method missed its check against measurements. On 15 faults in eight ordered metals the median error was 41% (57 mJ/m²), 13 were too high, seven of them twofold or more, and only 52 of 75 pairs were in the right order. Cells half as long again moved 14 faults' energies by 1.2 mJ/m² (0.5%) on average, and at most by 9 (2.5%). A search with about three times the starts changed none of 19 boundaries drawn at random. A metal's expansion is an estimate, corrected by the finer mesh's stress and a guessed stiffness, and can differ by 0.05 Å from its relaxed structure's. The effect of strain or of carriers hasn't been checked against measurements.", "fault_energy_mJ_per_m2": {"r2SCAN": 821, "PBEsol": 789, "RPBE": 755, "LDA": 820}, "agreement": "The methods agree on the sign. They span 66, or 8% of their mean size.", "at_the_fault_r2SCAN": {"energy_for_each_cell_of_the_plane_meV": 644.7, "area_of_that_cell_ang2": 12.59, "on_the_coarser_mesh_mJ_per_m2": 806, "expansion_along_the_normal_ang": 0.15, "nearest_inequivalent_atoms": [{"element": "Ru", "height_ang": -5.14, "neighbours_ang": "2 Al at 2.522, 2 Al at 2.527, 2 Al at 2.581, 2 Al at 2.586, 1 Ru at 2.933, 2 Ru at 2.940, 1 Ru at 2.960, 2 Ru at 2.983", "bader_charge_e": -2.21}, {"element": "Al", "height_ang": -5.13, "neighbours_ang": "4 Ru at 2.538, 2 Ru at 2.581, 2 Ru at 2.586, 1 Al at 2.917, 1 Al at 2.933, 2 Al at 2.940, 2 Al at 2.983", "bader_charge_e": 2.16}, {"element": "Al", "height_ang": -3.1, "neighbours_ang": "2 Ru at 2.522, 4 Ru at 2.583, 2 Ru at 2.604, 1 Al at 2.879, 1 Al at 2.917, 1 Al at 2.933, 1 Al at 2.958, 2 Al at 2.983", "bader_charge_e": 2.14}, {"element": "Ru", "height_ang": -3.07, "neighbours_ang": "2 Al at 2.487, 2 Al at 2.539, 4 Al at 2.583, 1 Ru at 2.940, 2 Ru at 2.960, 2 Ru at 2.983, 1 Ru at 3.002", "bader_charge_e": -2.28}, {"element": "Al", "height_ang": -1.09, "neighbours_ang": "2 Ru at 2.487, 2 Ru at 2.566, 2 Ru at 2.606, 1 Ru at 2.681, 2 Al at 2.779, 1 Al at 2.879, 1 Al at 2.958, 2 Al at 2.983", "bader_charge_e": 2.06}, {"element": "Ru", "height_ang": -0.97, "neighbours_ang": "2 Al at 2.566, 2 Ru at 2.599, 4 Al at 2.605, 1 Al at 2.681, 1 Ru at 2.960, 2 Ru at 2.983, 1 Ru at 3.002", "bader_charge_e": -1.89}, {"element": "Ru", "height_ang": 1.09, "neighbours_ang": "2 Al at 2.566, 2 Ru at 2.599, 4 Al at 2.605, 1 Al at 2.681, 1 Ru at 2.960, 2 Ru at 2.983, 1 Ru at 3.002", "bader_charge_e": -1.89}, {"element": "Al", "height_ang": 1.2, "neighbours_ang": "2 Ru at 2.487, 2 Ru at 2.566, 2 Ru at 2.606, 1 Ru at 2.681, 2 Al at 2.779, 1 Al at 2.879, 1 Al at 2.958, 2 Al at 2.983", "bader_charge_e": 2.06}, {"element": "Ru", "height_ang": 3.19, "neighbours_ang": "2 Al at 2.487, 2 Al at 2.539, 4 Al at 2.583, 1 Ru at 2.940, 2 Ru at 2.960, 2 Ru at 2.983, 1 Ru at 3.002", "bader_charge_e": -2.28}, {"element": "Al", "height_ang": 3.22, "neighbours_ang": "2 Ru at 2.522, 4 Ru at 2.583, 2 Ru at 2.604, 1 Al at 2.879, 1 Al at 2.917, 1 Al at 2.933, 1 Al at 2.958, 2 Al at 2.983", "bader_charge_e": 2.14}]}, "perfect_crystal_r2SCAN": {"space_group": "Pm-3m (221)", "unstrained_cell_to_which_the_indices_refer": {"a_ang": 2.983, "b_ang": 2.983, "c_ang": 2.983, "alpha": 90.0, "beta": 90.0, "gamma": 90.0}, "bulk_modulus_at_fixed_shape_and_sites_GPa": 220, "stress_xx_yy_zz_GPa_tension_positive": [-5.3, -3.9, -12.9], "atoms": [{"element": "Ru", "neighbours_ang": "4 Al at 2.532, 4 Al at 2.584, 4 Ru at 2.939, 2 Ru at 2.983", "bader_charge_e": -2.16}, {"element": "Al", "neighbours_ang": "4 Ru at 2.532, 4 Ru at 2.584, 4 Al at 2.939, 2 Al at 2.983", "bader_charge_e": 2.16}]}, "structure_r2SCAN": {"space_group": "C2/m (12)", "cell_ang": [[2.983, 0.0, 0.0], [0.0, 4.219, 0.0], [-1.492, 0.603, 22.657]], "atoms_ang": ["Ru 0.009 1.788 0.931", "Al 1.501 -0.320 0.929", "Ru 0.009 -0.319 2.975", "Al 1.501 1.791 2.977", "Ru 0.009 1.796 5.018", "Al 1.501 -0.317 5.025", "Ru 0.009 -0.328 7.079", "Al 1.501 1.781 7.052", "Ru 0.009 1.811 9.186", "Al 1.501 -0.274 9.068", "Ru 1.501 2.373 11.239", "Al 0.009 0.239 11.357", "Ru 1.501 0.293 13.345", "Al 0.009 2.403 13.373", "Ru 1.501 2.389 15.407", "Al 0.009 0.282 15.399", "Ru 1.501 0.284 17.450", "Al 0.009 2.393 17.447", "Ru 1.501 2.396 19.494", "Al 0.009 0.286 19.496", "Ru 1.501 0.284 21.541", "Al 0.009 2.393 21.541"]}, "run_times": ["r²SCAN relaxation of the perfect crystal, in the DFT code (2 atoms): 15 s on 8 vCPUs (AMD EPYC).", "a search of a boundary's structures on the learned potential PET-MAD (22 atoms): 35 s on 16 vCPUs (Intel Xeon).", "r²SCAN relaxation of a fault, with single points of it and of the perfect crystal, in the DFT code (22 atoms): 581 s on 16 vCPUs (AMD EPYC).", "r²SCAN relaxation of a fault under its strain or carriers, with single points of it and of the perfect crystal, in the DFT code (22 atoms): 642 s on 16 vCPUs (AMD EPYC).", "PBEsol search for the perfect crystal's volume, in the DFT code (2 atoms): 6 s on 8 vCPUs (AMD EPYC).", "PBEsol single points on r²SCAN's structures, in the DFT code (22 atoms): 344 s on 16 vCPUs (Intel Xeon).", "RPBE search for the perfect crystal's volume, in the DFT code (2 atoms): 9 s on 8 vCPUs (AMD EPYC).", "RPBE single points on r²SCAN's structures, in the DFT code (22 atoms): 195 s on 16 vCPUs (AMD EPYC).", "LDA search for the perfect crystal's volume, in the DFT code (2 atoms): 6 s on 8 vCPUs (AMD EPYC).", "LDA single points on r²SCAN's structures, in the DFT code (22 atoms): 176 s on 16 vCPUs (AMD EPYC)."]}